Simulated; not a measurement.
{"formula": "LaYPt", "space_group": "P4/nmm", "property": "plasma frequency and Fermi velocity", "method": {"name": "r²SCAN", "program": "The DFT code and BoltzTraP2 26.3.1", "known_error": "In our tests on 28 metals, its plasma frequencies missed the measured ones by 13% in the median and were mostly too high, most of all in the magnets Fe and FeSn, at 1.7 and 2.6 times the measured."}, "notes": ["BoltzTraP2 interpolated the bands from 892 irreducible k-points. The sums over the Fermi surface are at 300 K, without spin–orbit coupling. The plasma frequency is Drude's, unscreened. All electrons are taken to have one mean free path λ, which isn't calculated. Correlations that make electrons heavier are left out."], "structure": {"origin_choice": 2, "cell": {"a": 4.886, "c": 7.028}, "sites": [["La", "2c", 0.25, 0.25, 0.3872], ["Y", "2a", 0.75, 0.25, 0], ["Pt", "2c", 0.25, 0.25, 0.7829]], "relaxed_in": "r²SCAN", "starting_structure": "a calculated one from the Alexandria database"}, "values": {"plasma_frequency_eV": 4.14, "rms_fermi_velocity_1e5_m_per_s": 4.16, "resistivity_times_mean_free_path_1e-16_ohm_m2": 12.6, "lowest_plasma_frequency_eV": 3.63, "highest_plasma_frequency_eV": 5.0, "resistivity_times_mean_free_path_along_best_axis_1e-16_ohm_m2": 9.75, "resistivity_times_mean_free_path_along_worst_axis_1e-16_ohm_m2": 14.7}, "ground_state": {"method": "r²SCAN", "program": "dft", "energy_above_hull_meV_per_atom": 39, "magnetic_order": "none"}, "notes_on_the_results": {"notes": ["The plasma frequency is 3.63 eV in the ab plane and 5.00 along c, with a root mean square of 4.14. On their own k-mesh, these sums have 1.06 states per eV and atom at the Fermi level.", "The resistivity times λ is 14.7 × 10⁻¹⁶ Ω m² in the ab plane and 9.75 along c, with a harmonic mean of 12.6.", "The remaining notes are on the crystal's structure and ground state.", "The crystal's relaxation began in space group C2/m with 6 atoms in the primitive cell, and ended within 0.03 Å of the higher symmetry of space group P4/nmm."]}, "run_times": {"this_property": ["r²SCAN single point with band energies (6 atoms, 256 k-points, bands at 141 k-points): 45 s on 4 vCPUs (Intel Xeon).", "r²SCAN single point with band energies, 4 runs (6 atoms, 256 k-points): from 15 s (bands at 323 k-points) to 24 s (bands at 320 k-points) on 16 vCPUs (Intel Xeon), summing to 80 s.", "BoltzTraP2, band interpolation and Boltzmann transport, 3 runs (6 atoms, 6 bands): from 5 s (141 irreducible k-points) to 11 s (892 irreducible k-points) on 4 vCPUs (Intel Xeon), summing to 22 s.", "Together these used 26 vCPU-minutes."]}}